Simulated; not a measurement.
{"title": "Ca dissolved in TaSi₂", "series": ["Ca in silicides, on a metal's site", "Ca in silicides, on a non-metal's site", "Guests in TaSi₂, on the Si site", "Guests in TaSi₂, on the Ta site"], "method": "Plane-wave PAW DFT in our DFT code, in a neutral periodic cell of the ideal crystal, of fixed size, at 0 K, with no zero-point energy or spin–orbit coupling. The learned potential PET-OMat-S 1.0 proposed starting structures, and gives none of the values. r²SCAN relaxed them with quicker settings: a 2×2×2 k-mesh, a smearing of 0.2 eV, coarser grids, larger cores for a host's late metals, and plane waves that fade out around 390 eV. r²SCAN's energies are single points at those structures, on a 5×5×5 mesh (interpolated from a coarser one) with that cutoff at 390 eV and a search for lower electronic and magnetic states, and are extrapolated from a smearing of 0.1 eV to none. PBEsol, RPBE and optB86b-vdW gave single points on the coarse mesh, with spin only where r²SCAN has moments and with those structures stretched to each one's own lattice, and take r²SCAN's correction for the mesh. Tantalum has 13 valence electrons.", "definitions": "A solution energy is that of putting one guest atom in the crystal, and is positive where that costs energy. The guest comes from face-centred cubic Ca. A removed host atom goes to a reservoir at either of two limits. Each is where the host meets that pure element (body-centred cubic Ta; diamond-cubic Si) or, if that comes first, where the other element's vacancies cost nothing. Each method has its own limits, which are named as in r²SCAN. These are outer bounds, which ignore antisites, the host's other compounds and any that the guest would form. A relaxation volume is by how much the defect would swell the crystal at a fixed shape (which the bulk modulus also assumes), from the cell's pressure. The strain energy is roughly what that swelling would take off the solution energy, and hasn't been taken off. A route's highest saddle includes the making of any vacancy, and so is its activation energy in equilibrium, along its easiest direction. Routes and sites that aren't listed aren't compared, and may be lower.", "known_errors": "These solution energies haven't been checked against measurements. In compounds, activation energies were on average 51% off the measured ones, and 9 of 10 were too high. That misses our mark for the values. In tests, a final mesh 1.6 times as dense moved 9 solution energies by 0.03 eV on average (0.9% of their size, and 0.06 eV at most). Cells of twice the size moved 15 solution energies by 0.05 eV on average (1.4% of their size, and 0.19 eV at most). VASP in our DFT code's place moved 9 solution energies by 0.01 eV on average (0.3% of their size, and 0.03 eV at most).", "host": {"name": "TaSi₂", "structure": "CrSi₂ type", "space_group": "P6_222 (180)", "r²SCAN lattice constants, Å": [4.777, 4.777, 6.556], "r²SCAN bulk modulus, GPa": 196, "supercell": "162 sites, at least 13.11 Å from their images", "formation energy, eV per atom": {"r²SCAN": -0.46, "PBEsol": -0.58, "RPBE": -0.44, "optB86b-vdW": -0.45}, "r²SCAN mean Bader charges, e": {"Ta": 0.94, "Si": -0.47}, "r²SCAN chemical potentials, in eV from the pure elements'": {"Ta-rich": {"Ta": 0.0, "Si": -0.69}, "Si-rich": {"Ta": -1.38, "Si": 0.0}}}, "sites": {"on the Ta site": {"solution energy, eV": {"against pure Ta": {"r²SCAN": 3.02, "PBEsol": 2.64, "RPBE": 2.78, "optB86b-vdW": 2.38}, "Ta-rich": {"r²SCAN": 3.02, "PBEsol": 2.64, "RPBE": 2.78, "optB86b-vdW": 2.38}, "Si-rich": {"r²SCAN": 1.64, "PBEsol": 0.89, "RPBE": 1.45, "optB86b-vdW": 1.02}}, "agreement": "r²SCAN, PBEsol, RPBE and optB86b-vdW put its value against pure Ta from 2.38 to 3.02 eV, a spread of 21% of r²SCAN's value.", "in r²SCAN": {"guest's nearest atoms' distances, Å": {"Si": [2.66, 2.66, 2.66, 2.66, 2.77, 2.77, 2.77, 2.77, 2.88, 2.88], "Ta": [3.25, 3.25, 3.25, 3.25]}, "guest's Bader charge, e": 1.08, "guest's Bader volume, Å³": 10.4, "guest's moment, μB": 0.0, "relaxation volume, Å³": 10.0, "those distances in the perfect crystal, Å": {"Si": [2.6, 2.6, 2.6, 2.6, 2.72, 2.72, 2.72, 2.72, 2.83, 2.83], "Ta": [3.24, 3.24, 3.24, 3.24]}, "guest's distance from the site, Å": 0.0, "largest move of a host atom, Å": 0.08, "strain energy of the fixed cell, eV": 0.03, "atoms around the guest (x y z from it, Å)": "Si 1.23 0.67 2.26; Si -1.23 -0.68 2.26; Si 1.24 -0.67 -2.26; Si -1.23 0.67 -2.26; Si 2.44 -1.31 0.02; Si -2.44 1.31 0.02; Si -2.44 -1.32 -0.02; Si 2.44 1.32 -0.02; Si 0.00 -2.88 0.00; Si 0.00 2.88 0.00; Ta -1.19 -2.07 -2.20; Ta 1.19 2.07 -2.20; Ta -1.19 2.07 2.20; Ta 1.19 -2.07 2.20"}}, "on the Si site": {"solution energy, eV": {"against pure Si": {"r²SCAN": 3.58, "PBEsol": 3.6, "RPBE": 3.5, "optB86b-vdW": 3.13}, "Ta-rich": {"r²SCAN": 2.89, "PBEsol": 2.73, "RPBE": 2.83, "optB86b-vdW": 2.45}, "Si-rich": {"r²SCAN": 3.58, "PBEsol": 3.6, "RPBE": 3.5, "optB86b-vdW": 3.13}}, "agreement": "r²SCAN, PBEsol, RPBE and optB86b-vdW put its value against pure Si from 3.13 to 3.60 eV, a spread of 13% of r²SCAN's value.", "in r²SCAN": {"guest's nearest atoms' distances, Å": {"Si": [2.7, 2.7, 2.78, 2.83, 2.83, 3.1, 3.1, 3.23, 3.24], "Ta": [2.78, 2.78, 2.86, 2.86, 2.96]}, "guest's Bader charge, e": 1.1, "guest's Bader volume, Å³": 10.5, "guest's moment, μB": 0.0, "relaxation volume, Å³": 14.6, "those distances in the perfect crystal, Å": {"Si": [2.55, 2.55, 2.62, 2.83, 2.83, 3.15, 3.15], "Ta": [2.6, 2.6, 2.72, 2.72, 2.83]}, "guest's distance from the site, Å": 0.02, "largest move of a host atom, Å": 0.19, "strain energy of the fixed cell, eV": 0.06, "atoms around the guest (x y z from it, Å)": "Si -1.24 0.70 2.29; Si -0.01 -1.42 -2.29; Si -2.41 -1.39 0.00; Ta 1.31 -0.72 2.35; Ta 0.02 1.50 -2.35; Si 2.50 -1.31 0.05; Si 0.12 2.82 -0.05; Ta -2.46 1.46 0.02; Ta 0.03 -2.86 -0.03; Ta 2.56 1.48 0.00; Si -1.11 -1.94 2.14; Si -2.24 0.01 -2.14; Si 2.40 0.02 -2.16; Si 1.22 2.08 2.16"}}}, "compared": {"Ta-rich": {"lowest of these sites": {"r²SCAN": "Si site", "PBEsol": "Ta site", "RPBE": "Ta site", "optB86b-vdW": "Ta site"}, "each route's highest saddle over the guest on its lowest site, or in a pair with a vacancy where that lies lower, eV": {"by Si vacancies": {"r²SCAN": 2.08, "PBEsol": 2.16, "RPBE": 1.95, "optB86b-vdW": 1.98}}, "such a pair's depth under the lowest site, with its vacancy paid for and with no clusters, eV": {"on Si sites": {"r²SCAN": 0.18, "PBEsol": -0.09, "RPBE": 0.14, "optB86b-vdW": -0.03}}}, "Si-rich": {"lowest of these sites": {"r²SCAN": "Ta site", "PBEsol": "Ta site", "RPBE": "Ta site", "optB86b-vdW": "Ta site"}, "each route's highest saddle over the guest on its lowest site, eV": {"by Si vacancies": {"r²SCAN": 4.54, "PBEsol": 5.65, "RPBE": 4.47, "optB86b-vdW": 4.7}}}}, "run_times": ["r²SCAN relaxation of the perfect supercell, in our DFT code (162 atoms): 145 s on 16 vCPUs (AMD EPYC).", "r²SCAN single points at the full cutoff, on the fine mesh with a search for lower electronic states, and on the coarse mesh, in our DFT code (162 atoms): 557 s on 32 vCPUs (AMD EPYC).", "single points in PBEsol, RPBE, optB86b-vdW, in our DFT code (162 atoms): 196 s on 8 vCPUs (AMD EPYC).", "relaxations of a reference crystal or molecule in each functional, in our DFT code, 8 runs (1 to 9 atoms): 5 to 43 s each on 8 vCPUs (AMD EPYC, Intel Xeon 6975P-C).", "a search for single sites' forms with the learned potential PET-OMat-S 1.0, which only proposes structures, 2 runs (162 atoms): 65 to 77 s each on 4 vCPUs (AMD EPYC).", "r²SCAN relaxations of one site, in our DFT code, 2 runs (162 atoms): 160 to 161 s each on 8 vCPUs (Intel Xeon 6975P-C).", "r²SCAN single points at the full cutoff, on the fine mesh with a search for lower electronic states, and on the coarse mesh, in our DFT code, 2 runs (162 atoms): 32 to 33 s each on one H100.", "single points in PBEsol, RPBE, optB86b-vdW, in our DFT code, 2 runs (162 atoms): 11 to 21 s each on one H100."]}